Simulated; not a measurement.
{"formula": "MnIr3", "space_group": "I4/mmm", "property": "altermagnetism and spin splitting", "method": {"name": "r²SCAN", "program": "dft", "known_error": "Its classing of a given order agreed with a second analysis for all 137 antiferromagnets in our tests, so it is as sure as the calculated order and structure."}, "notes": ["The values leave out spin–orbit coupling.", "The remaining notes are on the crystal's structure and ground state.", "r²SCAN can give a metal moments that are too large, or that the real one lacks, and can choose the wrong order."], "caution": "The crystal's structure or ground state is in some doubt; see the notes after the results.", "values": {"is_altermagnet": false, "largest_spin_moment_within_a_sphere_μB": 3.51}, "structure": {"cell": {"a": 3.817, "c": 7.659}, "sites": [["Mn", "2a", 0, 0, 0], ["Ir", "2b", 0, 0, 0.5], ["Ir", "4d", 0, 0.5, 0.25]], "relaxed_in": "r²SCAN", "starting_structure": "a calculated one from the Alexandria database"}, "ground_state": {"method": "r²SCAN", "program": "dft", "energy_above_hull_meV_per_atom": 16, "magnetic_order": "antiferromagnetic"}, "notes_on_the_results": {"notes": ["In the calculated order, spins are parallel out to 3.82 Å, and opposed in all of the Mn–Mn pairs at 4.69 Å and in none at 5.40 Å. The real crystal's pattern can be another.", "It isn't an altermagnet, since a translation takes one spin's atoms to the other's, which makes the two spins' bands the same at every k-point. None of the orders that were searched is one.", "The remaining notes are on the crystal's structure and ground state.", "Learned potentials relaxed some other structures of this formula and put them higher, and DFT didn't calculate them, so one may still be lower."]}}